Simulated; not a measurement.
{"formula": "Zr5Cr", "space_group": "P4/mmm", "property": "magnetic ground state among collinear orders", "method": {"name": "r²SCAN", "program": "dft", "known_error": "On metals of V to Ni other than oxides and halides in our tests, it told rightly whether a magnet has a net moment or is an antiferromagnet in 82 of 96, made strong magnets' net moments 14% too large on average, and gave moments to 13 of 22 that have no magnetic order. Its competing phases and elements may have used any of our builds. Put on one zero, their energies agreed within 0.13 meV per atom in nine of ten, but about one magnetic run in fifty ended in another state."}, "notes": ["The moments are spins alone, and a site's is that within a sphere whose radius is about 0.4 of its atom's shortest bond.", "A label such as Zr3 counts that element's sites, in the structure's order.", "r²SCAN puts the magnetic metals Cr, Fe and Co too low in energy beside many of their compounds, so one that has been made can seem unstable, most of all where that element is among its competing phases.", "Plain r²SCAN's moments in the antiferromagnetic metals that we tested were about right where the measured ones are large, but 1 to 2 μB too high where those are about 2 μB or less. Plain r²SCAN also gives moments, small or large, to many metals that have no magnetic order."], "caution": "Some of these results are doubtful; see the notes after them.", "structure": {"cell": {"a": 3.317, "c": 12.052}, "sites": [["Zr", "1a", 0, 0, 0], ["Zr", "2g", 0, 0, 0.3506], ["Zr", "2h", 0.5, 0.5, 0.1798], ["Cr", "1d", 0.5, 0.5, 0.5]], "relaxed_in": "r²SCAN", "starting_structure": "a calculated one from the Alexandria database"}, "values": {"magnetic_order": "antiferromagnetic", "kind_of_order_is_decided_in_this_method": true, "net_moment_μB_per_formula_unit": 0.0, "site_moments_μB": {"Zr3": [0.16, -0.16], "Cr": [3.65, -3.65]}, "list_of_orders": [{"order": "the ground state's order (spins opposed in all of the Cr–Cr pairs at 3.32 Å and none at 12.05 Å)", "energy_meV_per_magnetic_atom": -195}, {"order": "spins opposed in all of the Cr–Cr pairs at 3.32 Å and all at 12.05 Å", "energy_meV_per_magnetic_atom": -188}, {"order": "spins opposed in half of the Cr–Cr pairs at 3.32 Å and all at 12.05 Å", "energy_meV_per_magnetic_atom": -99}, {"order": "spins opposed in none of the Cr–Cr pairs at 3.32 Å and all at 12.05 Å", "energy_meV_per_magnetic_atom": -8.7}, {"order": "parallel spins", "energy_meV_per_magnetic_atom": 0}]}, "ground_state": {"method": "r²SCAN", "program": "dft", "energy_above_hull_meV_per_atom": 105}, "notes_on_the_results": {"notes": ["By their coarse meshes of k-points, the list's energies can be several meV off.", "Spins are opposed in all of the Cr–Cr pairs at 3.32 Å and in none at 4.69 Å. The spins form alternating (110) layers, 2.3 Å apart.", "This is the lowest state found from 16 collinear starts. The list's distances and energies, per Cr, are from rougher runs with fewer k-points, on one structure close to the final one. With the two compared states relaxed and with the full k-points, this state lies 119 meV per Cr below parallel spins."]}}